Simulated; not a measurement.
{"formula": "BaSr3Mg", "space_group": "C2/m", "property": "Bader charges", "method": {"name": "r²SCAN, with Bader's analysis of the density", "program": "our DFT code", "known_error": "In our tests on over 100 crystals, our DFT code's and VASP's mean charges of an element differed by 0.01 e in the median, and by about 0.3 e at most, in perchlorates, where our DFT code's match a calculation with all the electrons."}, "notes": ["Sites are numbered by element in the order of the structure's list, and are given only where an element's atoms differ by 0.05 e or more.", "A Bader charge is not an oxidation state: in a salt it's usually smaller, and in an alloy it also counts how the atoms share the space.", "Our own script averages the atoms' charges, and gives any maximum of the density on a bond between two like atoms of a non-metal or metalloid to those atoms.", "Electrons between the atoms, as in an electride, count as an atom's unless the density has a maximum there."], "caution": "The crystal's structure or ground state is in some doubt; see the notes after the results.", "structure": {"cell": {"a": 22.7, "b": 4.282, "c": 10.816, "beta": 104.93}, "sites": [["Ba", "4i", 0.0987, 0, 0.0434], ["Sr", "4i", 0.2998, 0, 0.1958], ["Sr", "4i", 0.318, 0, 0.6114], ["Sr", "4i", 0.5032, 0, 0.6901], ["Mg", "4i", 0.0998, 0, 0.5557]], "relaxed_in": "r²SCAN", "starting_structure": "a calculated one from the Alexandria database"}, "values": {"mean_charges_e": {"Ba": 0.16, "Sr": 0.57, "Mg": -1.74}, "charges_of_unlike_sites_e": {"Sr1": 0.55, "Sr2": 0.48, "Sr3": 0.69}, "mean_basin_volumes_Å3": {"Ba": 59.7, "Sr": 42.6, "Mg": 63.6}, "electrons_outside_the_atoms_per_formula_unit": 0.13}, "ground_state": {"method": "r²SCAN", "program": "our DFT code", "energy_above_hull_meV_per_atom": 40, "magnetic_order": "ferromagnetic", "kind_of_order_is_decided_in_this_method": false}, "notes_on_the_results": {"notes": ["The density has maxima away from the nuclei, whose 0.13 electrons per formula unit belong to no atom.", "The remaining notes are on the crystal's structure and ground state.", "The magnetic order is undecided, since no order with opposed spins was tried. DFT often gives a metal weak moments that the real one lacks, so this one's may not be real."]}, "run_times": {"this_property": ["Our DFT code, r²SCAN single point with Bader charges, 2 runs (10 atoms, 192 k-points, spin-polarised): 3.8 to 18 min each on 16 vCPUs (AMD EPYC)."]}}